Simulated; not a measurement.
{"formula": "MnNp3N6", "space_group": "Cmc2_1", "property": "band gap", "method": {"name": "HSE06, without phonons or spin–orbit coupling", "program": "dft", "known_error": "We have no test on such magnets, and in our tests on four magnetic dioxides of actinides HSE06 missed the measured gap by 0.3 eV on average."}, "notes": ["The least direct gap is taken within one spin.", "HSE06's band edges were sought on its k-mesh, at points where the ground state's bands lie at or near their edges, and where its own levels pointed to a narrower gap. So a place that symmetry doesn't fix is usually taken from those bands, and is only rough.", "HSE06 can hold up moments and open a false gap in a compound that is really a metal, as many with one d electron or a mixed valence are.", "HSE06 with spin–orbit coupling isn't set up here for magnets.", "Spin–orbit coupling, which is left out, splits a partly filled f shell, and may change this gap markedly.", "Coordinates of k are in the reciprocal axes of the conventional cell.", "The remaining notes are on the crystal's structure and ground state.", "A partly filled 5f shell has several states in r²SCAN, and a calculation can end in one that is up to 0.1 eV per atom above the lowest, with another gap and another ranking of the magnetic orders. In our tests, r²SCAN's volumes for metals with moments on uranium, plutonium or americium ran from 6% too small to 15% too large.", "The ground state's moments on neptunium are the spins alone, without the orbital moments that spin–orbit coupling brings. The real moments on neptunium, and their order, may be quite different, and in many such metals they vanish.", "DFT can miss strong correlation in the 5f bands of neptunium, so the real states at the Fermi level may be quite different.", "r²SCAN can give a metal moments that are too large, or that the real one lacks, and can choose the wrong order."], "structure": {"cell": {"a": 8.976, "b": 11.259, "c": 5.348}, "sites": [["Np", "4a", 0, 0.1043, 0], ["Np", "8b", 0.1965, 0.3898, 0.0239], ["Mn", "4a", 0, 0.3043, 0.5734], ["N", "4a", 0, 0.2887, 0.2395], ["N", "4a", 0, 0.4459, 0.7114], ["N", "8b", 0.1578, 0.014, 0.2593], ["N", "8b", 0.1491, 0.2359, 0.7398]], "relaxed_in": "r²SCAN", "starting_structure": "a guess, made by putting other elements into a known structure and scaling its cell"}, "values": {"band_gap_eV": 0.21, "gap_type": "indirect", "valence_top_at": "Γ", "conduction_bottom_at": "zone-boundary point k = (0, 1, 0)", "least_direct_gap_eV": 0.52, "least_direct_gap_at": "near k = (0, 0.44, 0)", "band_gap_with_spin_orbit_eV": null}, "ground_state": {"method": "r²SCAN", "program": "dft", "energy_above_hull_meV_per_atom": 42, "band_gap_eV": 0.0, "band_gap_with_spin_orbit_eV": 0.0, "magnetic_order": "ferromagnetic"}, "notes_on_the_results": {"notes": ["Both edges belong to the majority spin."]}, "run_times": {"this_property": ["HSE06 single point with band energies, 4 runs (20 atoms, 54 k-points, spin-polarised): from 44 min (bands at 11 k-points) to 53 min (bands at 7 k-points) on 16 vCPUs (Intel Xeon), summing to 3.2 h.", "PBEsol+U single point, 5 runs (20 atoms, 12 k-points, spin-polarised): 42 s to 5.0 min each on 4 vCPUs (Intel Xeon), summing to 8.1 min.", "PBEsol+U search for the lowest filling of the orbitals (20 atoms, 12 k-points, spin-polarised, light settings): 13 min on 4 vCPUs (Intel Xeon).", "Together these used 52 vCPU-hours."]}}